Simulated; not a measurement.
{"formula": "LaCo2Ni", "space_group": "R3m", "property": "magnetocrystalline anisotropy and orbital moments", "method": {"name": "r²SCAN with spin–orbit coupling, in the projected form, by second variation, summed by tetrahedra", "program": "dft", "known_error": "On 20 ferromagnetic metals in our tests, given their measured structures and orders, it had the measured easy direction for 16 and the anisotropy constant within a factor of two for 10, but another order can reverse its sign. r²SCAN has no unique form for spins that can tilt. On 60 random magnets with small cells, in the DFT code but with smearing, older PAW data and coarser k-meshes, the spin–orbit part in its multicollinear form, which we trust less, differed from the projected form's by a median of 21%, and had the other sign for 6. In the projected form, second variation came within 10% of self-consistent runs for 56 of the 58 of those that had both."}, "notes": ["The anisotropy is for 0 K, and includes the dipolar energy. We haven't tested the orbital moments against measurements.", "The remaining notes are on the crystal's structure and ground state.", "r²SCAN puts the magnetic metals Cr, Fe and Co too low in energy beside many of their compounds, so one that has been made can seem unstable, most of all where that element is among its competing phases.", "r²SCAN can give a metal moments that are too large, or that the real one lacks, and can choose the wrong order."], "structure": {"cell": {"a": 4.066, "c": 14.774}, "sites": [["La", "3a", 0, 0, 0], ["Co", "3a", 0, 0, 0.1877], ["Co", "3a", 0, 0, 0.502], ["Ni", "3a", 0, 0, 0.8079]], "relaxed_in": "r²SCAN", "starting_structure": "a calculated one from the Alexandria database"}, "values": {"anisotropy_constant_MJ_per_m3": -1.4, "anisotropy_energy_meV_per_magnetic_atom": -0.31, "easy_plane_at_right_angles_to": "c", "direction_is_clear_of_the_k_point_error": true, "orbital_moments_μB": {"spins along c": {"Co1": 0.047, "Co2": 0.058, "Ni": 0.041}, "spins along a": {"Co1": 0.073, "Co2": 0.083, "Ni": 0.042}}}, "ground_state": {"method": "r²SCAN", "program": "dft", "energy_above_hull_meV_per_atom": 62, "magnetic_order": "antiferromagnetic"}, "notes_on_the_results": {"notes": ["In the calculated order, spins are parallel out to 4.07 Å, and opposed in all of the Co1–Co2 pairs at 4.64 Å and in none at 4.70 Å. An element's sites are numbered as they come in the structure. The real crystal's pattern can be another.", "Spin–orbit coupling is added to the collinear state by second variation. In r²SCAN the spin moments within atomic spheres are Co1 ±1.59, Co2 ±1.86, Ni ±0.47 μB. The magnetic atoms are taken to be those of Co1 and Co2.", "The spins lie in the plane at right angles to c. Along c they cost 0.309 meV per magnetic atom more, so K = −1.40 MJ/m³, to within about 0.07 from the k-points and how they are summed.", "In meV per magnetic atom, the energy along a less that along c is made of −0.214 from spin–orbit coupling in second variation with smearing, −0.031 from removing the smearing and −0.063 from the dipolar fields between the atoms (without a sample's shape). Half the change in each element's spin–orbit energy is La −0.078, Co −0.219, Ni +0.088. That splits what two elements cause together equally between them, and would add up to the first part if second order were exact.", "Orbital moments are means over a site's atoms, projected on orthogonalised (Löwdin) atomic orbitals, in second variation, and positive where parallel to the atom's spin.", "The dipolar part is summed over the spin density of the run without spin–orbit coupling. It leaves out each atom's field on itself, taking an atom to be all the points that lie nearest to it. With touching spheres as the atoms, it would be −0.067 meV per magnetic atom, in place of −0.063.", "In its projected form, r²SCAN sees the spin density only along the direction that is being tested, so a tilt of the spins away from that direction has no exchange field.", "The finest k-mesh has 3,136 points. The directions' energies are summed on it by tetrahedra, which have no smearing but converge more slowly with the k-mesh. The density, the spin and orbital moments and the elements' shares have a Gaussian smearing of 0.1 eV. The PAW data and the cutoff, of 561 eV, are the defaults of the DFT code."]}, "run_times": {"this_property": ["r²SCAN single point (8 atoms, 392 k-points, spin-polarised): 28 s on 4 vCPUs (Intel Xeon).", "NumPy and SciPy, dipolar sum over the spin density: 4 s on 4 vCPUs (Intel Xeon).", "r²SCAN single point with force-theorem magnetic anisotropy, continued from the converged state, 2 runs (8 atoms, 392 k-points, spin-polarised): 1.8 min and 6.2 min (3,136-point k-mesh for the non-self-consistent bands) on 4 vCPUs (Intel Xeon).", "Together these used 34 vCPU-minutes."]}}